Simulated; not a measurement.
{"formula": "Rb4Br3F", "space_group": "P2/c", "property": "Bader charges", "method": {"name": "r²SCAN+rVV10, with Bader's analysis of the density", "program": "our DFT code", "known_error": "In our tests on over 100 crystals, our DFT code's and VASP's mean charges of an element differed by 0.01 e in the median, and by about 0.3 e at most, in perchlorates, where our DFT code's match a calculation with all the electrons."}, "notes": ["A Bader charge is not an oxidation state: in a salt it's usually smaller, and in an alloy it also counts how the atoms share the space.", "Our own script averages the atoms' charges, and gives any maximum of the density on a bond between two like atoms of a non-metal or metalloid to those atoms.", "The remaining notes are on the crystal's structure and ground state.", "The gap of a halide in r²SCAN+rVV10 is typically 25 to 35% too narrow, by our tests."], "structure": {"cell": {"a": 8.089, "b": 9.334, "c": 7.951, "beta": 109.77}, "sites": [["Rb", "4g", 0.2655, 0.1481, 0.023], ["Rb", "4g", 0.2911, 0.3937, 0.4912], ["Br", "2e", 0, 0.1259, 0.25], ["Br", "2e", 0, 0.6207, 0.25], ["Br", "2f", 0.5, 0.8734, 0.25], ["F", "2f", 0.5, 0.3899, 0.25]], "relaxed_in": "r²SCAN+rVV10", "starting_structure": "a calculated one from the Alexandria database"}, "values": {"mean_charges_e": {"Rb": 0.84, "Br": -0.83, "F": -0.89}, "mean_basin_volumes_Å3": {"Rb": 29.1, "Br": 46.9, "F": 22.7}}, "ground_state": {"method": "r²SCAN+rVV10", "program": "our DFT code", "energy_above_hull_meV_per_atom": 60, "magnetic_order": "none"}, "run_times": {"this_property": ["Our DFT code, r²SCAN+rVV10 single point with Bader charges (16 atoms, 72 k-points): 21 s on 16 vCPUs (Intel Xeon)."]}}